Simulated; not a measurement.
{"formula": "PuO(OH)", "space_group": "P2_1/m", "property": "magnetic ordering temperature, exchange couplings and magnons", "method": {"name": "r²SCAN+U (U = 1 eV on Pu) fit to collinear orders' energies, with a classical Monte Carlo", "program": "The DFT code and UppASD 6.0.2", "known_error": "Our tests had too few crystals with such spins to give its error."}, "notes": ["The couplings are from the energies of collinear orders, with the relaxed crystal held. 35 runs were made, in cells of up to 32 atoms. The k-meshes have 24 to 90 points.", "The Curie–Weiss temperature is much rougher than an ordering temperature, and can have the wrong sign where couplings compete.", "With the same couplings, quantum spins S would have mean-field and Curie–Weiss temperatures (S + 1)/S times as large as these classical ones.", "With a U the couplings and magnons may still be too strong. Classical spins order too low, which can hide that in the temperature.", "The remaining notes are on the crystal's structure and ground state.", "With spin–orbit coupling a gap in r²SCAN+U is usually too narrow, so it needn't be nearer the real one than the gap without.", "r²SCAN+U can choose the wrong magnetic order, or give one to a crystal that really has none."], "caution": "The crystal's structure or ground state is in some doubt; see the notes after the results.", "structure": {"cell": {"a": 4.378, "b": 3.82, "c": 6.265, "beta": 106.61}, "sites": [["Pu", "2e", 0.1785, 0.25, 0.3066], ["O", "2e", 0.7378, 0.25, 0.4597], ["O", "2e", 0.7457, 0.25, 0.9386], ["H", "2e", 0.5224, 0.25, 0.9305]], "relaxed_in": "r²SCAN+U (U = 1 eV on Pu)", "starting_structure": "a calculated one from the Open Quantum Materials Database"}, "values": {"neel_temperature_K": null}, "ground_state": {"method": "r²SCAN+U", "program": "dft", "energy_above_hull_meV_per_atom": 66, "magnetic_order": "antiferromagnetic"}, "notes_on_the_results": {"notes": ["Because of the f moments of Pu, none of the figures below is given as a value.", "They are fitted to E = −Σ J e·e over pairs of unit vectors, so a positive J favours parallel spins. There are 16 couplings, out to 7.3 Å, which take in those of longer bonds. Of the couplings, 6 are too small to tell from none, and taken as none. The fit misses the energies by 0.02 meV per spin, where those energies span 11 meV per spin. The spins are Pu 5.0 μB, by the orders' net moments. Spin–orbit coupling is left out, and the functional describes the f moments of Pu badly, so what follows may be far from the truth.", "The chief couplings in meV, each with the first atom's number of such neighbours and how their spins lie: Pu–Pu −1.53 (2 at 3.68 Å, opposed), −3.02 (2 at 3.76 Å, opposed), +0.28 (2 at 3.82 Å, parallel), −0.98 (2 at 4.17 Å, opposed), +0.14 (2 at 4.38 Å, parallel), +0.14 (2 at 5.70 Å, opposed), +0.02 (4 at 5.81 Å, parallel), +0.03 (2 at 6.38 Å, opposed), +0.03 (2 at 6.54 Å, parallel), +0.04 (2 at 6.58 Å, opposed).", "All of one atom's couplings add up to: Pu +11.6 meV. In such a sum each counts as positive where it favours this order. In the model, parallel spins lie 11 meV per spin above this order, with the structure held.", "In the model this order is stable against every small turn, so no spiral, canting or other order lies lower.", "In a classical Monte Carlo (UppASD) it orders at 31 K, against 45 K in mean field. The Curie–Weiss temperature is −37 K for these classical spins.", "Magnons, by UppASD's linear spin-wave theory without anisotropy: their band is 5.0 meV wide, and long waves travel at 1.4 km/s.", "The remaining notes are on the crystal's structure and ground state.", "The ground state's moments on plutonium are the spins alone, without the orbital moments that spin–orbit coupling brings. The real moments on plutonium, and their order, may be quite different, or they may vanish."]}, "run_times": {"this_property": ["r²SCAN+U single point, 17 runs (spin-polarised): from 47 s (16 atoms, 50 k-points) to 3.4 min (16 atoms, 45 k-points) on 4 vCPUs (Intel Xeon), summing to 29 min.", "r²SCAN+U single point, 18 runs (spin-polarised): from 11 s (16 atoms, 48 k-points) to 2.7 min (32 atoms, 24 k-points) on 16 vCPUs, summing to 19 min.", "UppASD, classical Heisenberg Monte Carlo temperature scan with the model's ground state and spin waves (2 spins and 22 couplings per cell, supercells of some thousands of spins): 31 s on 16 vCPUs (AMD EPYC).", "Together these used 7.2 vCPU-hours."]}}